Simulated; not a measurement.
{"formula": "LaFe2SiP", "space_group": "I4mm", "property": "Bader charges", "method": {"name": "r²SCAN, with Bader's analysis of the density", "program": "our DFT code", "known_error": "In our tests on over 100 crystals, our DFT code's and VASP's mean charges of an element differed by 0.01 e in the median, and by about 0.3 e at most, in perchlorates, where our DFT code's match a calculation with all the electrons."}, "notes": ["A Bader charge is not an oxidation state: in a salt it's usually smaller, and in an alloy it also counts how the atoms share the space.", "Our own script averages the atoms' charges, and gives any maximum of the density on a bond between two like atoms of a non-metal or metalloid to those atoms.", "Electrons between the atoms, as in an electride, count as an atom's unless the density has a maximum there.", "The remaining notes are on the crystal's structure and ground state.", "r²SCAN puts the magnetic metals Cr, Fe and Co too low in energy beside many of their compounds, so one that has been made can seem unstable, most of all where that element is among its competing phases.", "r²SCAN can give a metal moments that are too large, or that the real one lacks, and can choose the wrong order."], "caution": "The crystal's structure or ground state is in some doubt; see the notes after the results.", "structure": {"cell": {"a": 4.011, "c": 10.325}, "sites": [["La", "2a", 0, 0, 0], ["Fe", "4b", 0, 0.5, 0.2433], ["Si", "2a", 0, 0, 0.3596], ["P", "2a", 0, 0, 0.6324]], "relaxed_in": "r²SCAN", "starting_structure": "a calculated one from the Open Quantum Materials Database"}, "values": {"mean_charges_e": {"La": 1.5, "Fe": 0.13, "Si": -0.59, "P": -1.18}, "mean_basin_volumes_Å3": {"La": 20.4, "Fe": 12.7, "Si": 18.1, "P": 19.3}}, "ground_state": {"method": "r²SCAN", "program": "our DFT code", "energy_above_hull_meV_per_atom": 182, "magnetic_order": "antiferromagnetic"}, "notes_on_the_results": {"notes": ["The remaining notes are on the crystal's structure and ground state.", "In its magnetic order, a distortion strains the crystal by up to 1.2%, which is averaged out in the structure that is given."]}, "run_times": {"this_property": ["Our DFT code, r²SCAN single point with Bader charges (10 atoms, 560 k-points, spin-polarised): 60 s on 16 vCPUs (AMD EPYC)."]}}